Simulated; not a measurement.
{"formula": "Sr2ScIrO6", "space_group": "C2/m", "property": "relaxed structure and formation energy", "method": {"name": "r²SCAN", "program": "our DFT code", "known_error": "On oxides and halides in our tests, it missed measured formation enthalpies by 0.07 eV per atom and volumes by 1% on average. Its competing phases and elements may have used any of our builds. Put on one zero, their energies agreed within 0.13 meV per atom in nine of ten, but about one magnetic run in fifty ended in another state."}, "notes": ["The values with spin–orbit coupling rest on a further run, with no atom moved and the spins started along c. All the others leave it out. In our tests on six compounds, our DFT code and VASP differed by 0.01 eV per atom on average in the coupling's effect on the formation energy.", "The hull is built from a list of measured and predicted phases of these elements, in the same method. Most of those were relaxed by a learned potential and then loosely by DFT, which in a few left the potential's cell as it was.", "In our tests the cohesive energies of 22 transition metals missed by 0.4 eV per atom on average, and a compound carries its elements' errors in proportion.", "The states at the Fermi level are averaged over about 0.1 eV.", "A label such as O1 counts that element's sites, in the structure's order.", "The formation energy is relative to fcc Sr (ferromagnetic in r²SCAN, unlike the real metal; the moments lower that metal by about 8 meV per Sr atom), hcp Sc (ferromagnetic in r²SCAN, unlike the real metal; the moments lower that metal by about 40 meV per Sc atom), fcc Ir and O₂ molecules.", "Our list of phases has no other structure of this formula, so none was compared.", "The relaxed crystal is itself among the listed phases, one from the Materials Project.", "Without a U, r²SCAN can turn an insulating oxide or halide with moments into a metal.", "The magnetic orders were compared without spin–orbit coupling, which is strong on Ir, and can change which is lowest.", "r²SCAN can give a metal moments that are too large, or that the real one lacks, and can choose the wrong order."], "caution": "Some of these results are doubtful; see the notes after them.", "structure": {"cell": {"a": 9.757, "b": 5.629, "c": 5.68, "beta": 125.43}, "sites": [["Sr", "4i", 0.2491, 0, 0.746], ["Sc", "2a", 0, 0, 0], ["Ir", "2d", 0, 0.5, 0.5], ["O", "4i", 0.2573, 0, 0.2042], ["O", "8j", 0.0279, 0.2563, 0.2854]], "relaxed_in": "r²SCAN", "before_relaxation": {"source": "a calculated one from the Materials Project", "space_group": "C2/m", "cell": {"a": 9.776, "b": 5.642, "c": 5.706, "beta": 125.48}, "sites": [["Sr", "4i", 0.249, 0, 0.7455], ["Sc", "2a", 0, 0, 0], ["Ir", "2d", 0, 0.5, 0.5], ["O", "4i", 0.2571, 0, 0.2003], ["O", "8j", 0.03, 0.2558, 0.287]]}}, "values": {"formation_energy_eV_per_atom": -2.644, "energy_above_hull_meV_per_atom": 0, "cohesive_energy_eV_per_atom": 5.82, "band_gap_eV": 0.0, "states_at_fermi_level_per_eV_per_atom": 0.29, "unenhanced_sommerfeld_coefficient_mJ_per_K2_per_mol_of_atoms": 0.67, "density_g_per_cm3": 6.64, "volume_Å3_per_atom": 12.71, "magnetic_order": "ferromagnetic", "kind_of_order_is_decided_in_this_method": true, "net_moment_μB_per_formula_unit": 2.0, "formation_energy_with_spin_orbit_eV_per_atom": -2.66, "band_gap_with_spin_orbit_eV": 0.0, "states_at_fermi_level_with_spin_orbit_per_eV_per_atom": 0.29, "dimensions_of_bonding": 3, "is_polar": false, "nearest_neighbours_Å": {"Ir–O": 1.95, "Sc–O": 2.07, "Sr–O": 2.56}, "neighbours": {"Sr": "12 O at 2.56 to 3.12 Å [SrO₁₂ cuboctahedron]", "Sc": "6 O at 2.07 Å [ScO₆ octahedron]", "Ir": "6 O (2 at 1.95 and 4 at 1.96 Å) [IrO₆ octahedron]", "O1": "1 Ir at 1.95 Å, 1 Sc at 2.07 Å (Ir–O–Sc 163°) and 4 Sr (1 at 2.56, 2 at 2.83 and 1 at 3.12 Å)", "O2": "1 Ir at 1.96 Å, 1 Sc at 2.07 Å (Ir–O–Sc 167°) and 4 Sr at 2.65 to 3.00 Å"}, "shortest_distances_of_other_pairs_Å": {"Sr–Ir": 3.44, "Sr–Sc": 3.45, "Sr–Sr": 3.96, "Sc–Ir": 3.98}, "lowest_mixture_of_other_formulas": [{"formula": "Sr3Sc2IrO9", "space_group": "P-3m1", "share_of_atoms": 0.75, "formation_energy_eV_per_atom": -2.838, "structure_is_by_analogy": true}, {"formula": "SrIrO3", "space_group": "Cmcm", "share_of_atoms": 0.25, "formation_energy_eV_per_atom": -1.845, "structure_is_by_analogy": true}], "energy_above_that_mixture_meV_per_atom": -55}, "notes_on_the_results": {"notes": ["A learned potential took the relaxation's first steps, and DFT finished it. Its relaxation looked for no distortion of lower symmetry, except any that an order of spins or orbitals brings. A separate calculation of its harmonic phonons, in the same method, gave an imaginary mode. That may mean that the crystal would distort at 0 K, but in a metal or a magnet it can also be only an error of that calculation. These values are for the structure as given.", "Through its 12 O, Sr shares faces with 6 Sr, 4 Sc and 4 Ir, and corners with 12 Sr. Through its 6 O, Sc shares faces with 8 Sr, and corners with 6 Ir. Through its 6 O, Ir shares faces with 8 Sr, and corners with 6 Sc.", "It has no gap, as the valence and conduction bands overlap, by at least 0.67 eV.", "With spin–orbit coupling it has no gap, as the valence and conduction bands, of both spins together, overlap by at least 0.47 eV. Without it there is none, as they overlap by at least 0.67 eV. The two overlaps come from different k-points, so a change in them needn't all be the coupling's.", "By the formula's charges, its Ir has four 5d electrons, and in an octahedron spin–orbit coupling usually leaves such an ion with no moment (J = 0). So the real crystal may well have no moments on Ir, and no order of them. In our tests K₂OsBr₆ and Ba₂YIrO₆ kept their moments even with the coupling, though both are really non-magnetic (Warzanowski et al., doi:10.1103/PhysRevB.108.125120, 2023; and Hammerath et al., arXiv:1707.06027, 2017)."]}, "run_times": {"relaxation_and_ground_state": ["The learned potential PET-MAD, first guess at the structure, which DFT may not use (10 atoms): 16 s on 4 vCPUs (AMD EPYC).", "Our DFT code, r²SCAN single point, 3 runs (10 atoms): from 8 s (6×6×6 k-mesh, light settings) to 22 s (6×6×6 k-mesh, spin-polarised, light settings) on 4 vCPUs, summing to 39 s.", "Our DFT code, r²SCAN single point, 10 runs (spin-polarised): from 5 s (10 atoms, 240 k-points, light settings) to 34 s (20 atoms, 350 k-points) on 16 vCPUs (AMD EPYC), summing to 2.9 min.", "Our DFT code, r²SCAN relaxation, 7 runs (spin-polarised): from 16 s (10 atoms, 300 k-points, 6 steps) to 2.1 min (20 atoms, 450 k-points, 7 steps) on 16 vCPUs (AMD EPYC), summing to 6.0 min.", "Our DFT code, r²SCAN single point with band energies, 4 runs (10 atoms, 900 k-points, spin-polarised): from 16 s (bands at 12 k-points) to 24 s (bands at 476 k-points) on 16 vCPUs (AMD EPYC), summing to 79 s.", "Our DFT code, r²SCAN single point with density of states (10 atoms, 5×5×5 k-mesh, 10×10×10 k-mesh for the density of states, spin-polarised): 11 s on 16 vCPUs (AMD EPYC).", "Our DFT code, r²SCAN+SOC single point with density of states (10 atoms, 5×5×5 k-mesh, 10×10×10 k-mesh for the density of states): 81 s on 16 vCPUs (AMD EPYC).", "Our DFT code, r²SCAN+SOC single point with band energies (10 atoms, 5×5×5 k-mesh, bands at 17 k-points): 35 s on 16 vCPUs (AMD EPYC).", "Together these used 3.4 vCPU-hours."]}}